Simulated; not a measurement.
{"formula": "Cs2ReBrCl5", "space_group": "I4mm", "property": "effective masses", "method": {"name": "r²SCAN+rVV10 without spin–orbit coupling or phonons, as the bare bands' conductivity masses, averaged over each edge's carriers at 300 K", "program": "The DFT code and BoltzTraP2 26.3.1"}, "notes": ["A carrier's mass is the harmonic mean over directions.", "The distance to the next band is the least at one k-point, among the states within 0.1 eV of the edge.", "Spin–orbit coupling on its heavy atoms can change the masses markedly.", "The moments are held in their order, which a real crystal may have lost at 300 K. Another order, even of nearly the same energy, can halve or double a heavy mass.", "Values are capped at 50 mₑ. A heavier mass is only rough, and the interpolation's noise can make it far too light.", "The remaining notes are on the crystal's structure and ground state.", "Without a U, the gap in r²SCAN+rVV10 of a compound with moments on an open d shell can be several times too narrow.", "With spin–orbit coupling a gap in r²SCAN+rVV10 is usually too narrow, so it needn't be nearer the real one than the gap without.", "The magnetic orders were compared without spin–orbit coupling, which is strong on Re, and can change which is lowest.", "r²SCAN+rVV10 can choose the wrong magnetic order, or give one to a crystal that really has none."], "caution": "Some of these results are doubtful; see the notes after them.", "structure": {"cell": {"a": 7.301, "c": 10.128}, "sites": [["Cs", "4b", 0, 0.5, 0], ["Re", "2a", 0, 0, 0.2501], ["Br", "2a", 0, 0, 0.0013], ["Cl", "2a", 0, 0, 0.4841], ["Cl", "8c", 0.2295, 0.2295, 0.2498]], "relaxed_in": "r²SCAN+rVV10", "starting_structure": "a calculated one from the Alexandria database"}, "values": {"electron_mass_mₑ": 3.4, "electron_masses_by_direction_mₑ": {"in the ab plane": 2.3, "along c": "over 50"}, "electron_density_of_states_mass_mₑ": 3.9, "effective_density_of_conduction_states_at_300_K_per_cm3": 2e+20, "distance_to_the_next_conduction_band_of_its_spin_eV": 0.04, "hole_mass_mₑ": 3.8, "hole_masses_by_direction_mₑ": {"in the ab plane": 2.5, "along c": "over 50"}, "hole_density_of_states_mass_mₑ": 4.6, "effective_density_of_valence_states_at_300_K_per_cm3": 2.5e+20, "distance_to_the_next_valence_band_of_its_spin_eV": 0.0}, "ground_state": {"method": "r²SCAN+rVV10", "program": "dft", "energy_above_hull_meV_per_atom": 2, "magnetic_order": "antiferromagnetic"}, "notes_on_the_results": {"notes": ["Electrons: 2.27 mₑ in the ab plane and 150 along c, with a harmonic mean of 3.37. Their density-of-states mass, with all bands and valleys, is 3.94 mₑ. At the edge's own wavevector, the next band of its spin lies 0.19 eV higher. Among the states within 0.1 eV of the edge, that vertical distance falls to about 0.04 eV.", "Holes: 2.53 mₑ in the ab plane and 150 along c, with a harmonic mean of 3.76. Their density-of-states mass, with all bands and valleys, is 4.57 mₑ. At the edge's own wavevector, the next band of its spin lies 0.25 eV lower. Among the states within 0.1 eV of the edge, that vertical distance falls to zero.", "The magnetic cell is twice as large as the crystal's primitive cell. That folds the bands, so the next band can be the same one, brought from another wavevector."], "on_the_method": {"known_error": "We have no test on magnets or on bands as narrow as its electrons' and holes', whose masses depend strongly on the functional, and whose real carriers often hop as small polarons."}}, "run_times": {"this_property": ["r²SCAN+rVV10 single point with band energies, 5 runs (18 atoms, 72 k-points, spin-polarised): from 21 s (bands at 18 k-points) to 3.5 min (bands at 320 k-points) on 16 vCPUs, summing to 6.6 min.", "BoltzTraP2, band interpolation and Boltzmann transport (18 atoms, 12 bands, 187 irreducible k-points): 5 s on 4 vCPUs (AMD EPYC).", "Together these used 1.8 vCPU-hours."]}}